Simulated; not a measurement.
{"formula": "NaTl2NpCl6", "space_group": "C2/m", "property": "magnetic ground state among collinear orders", "method": {"name": "r²SCAN+U (U = 1 eV on Np)", "program": "dft", "known_error": "Our tests don't give its error for the magnetic order of a compound of Np or Pu, and it can choose the wrong order, or give one to a crystal that really has none."}, "notes": ["The moments are spins alone, and a site's is that within a sphere whose radius is about 0.4 of its atom's shortest bond.", "The values with spin–orbit coupling rest on a further run, with no atom moved and the spins started along c. All the others leave it out. A small change in an actinide's spin doesn't show that the coupling matters little.", "The moments on neptunium are the spins alone, without the orbital moment, which opposes the spin and is usually as large or larger. The real moments on neptunium, and their order, may be quite different, or they may vanish.", "With spin–orbit coupling a gap in r²SCAN+U is usually too narrow, so it needn't be nearer the real one than the gap without."], "caution": "Some of these results are doubtful; see the notes after them.", "values": {"magnetic_order": "ferromagnetic", "kind_of_order_is_decided_in_this_method": false, "net_moment_μB_per_formula_unit": 4.0, "magnetisation_T": 0.15, "site_moments_μB": {"Np": 3.69}, "with_spin_orbit": {"sizes_of_spin_moments_μB": {"Np": 3.57}, "net_spin_moment_μB_per_formula_unit": 3.88}, "without_it_on_the_same_k_points": {"sizes_of_spin_moments_μB": {"Np": 3.69}, "net_spin_moment_μB_per_formula_unit": 4.0}}, "structure": {"cell": {"a": 12.957, "b": 7.486, "c": 7.683, "beta": 125.15}, "sites": [["Na", "2a", 0, 0, 0], ["Tl", "4i", 0.2566, 0, 0.7821], ["Np", "2d", 0, 0.5, 0.5], ["Cl", "4i", 0.2507, 0, 0.3515], ["Cl", "8j", 0.0608, 0.2502, 0.808]], "relaxed_in": "r²SCAN+U (U = 1 eV on Np)", "starting_structure": "a calculated one from the Alexandria database"}, "ground_state": {"method": "r²SCAN+U", "program": "dft", "energy_above_hull_meV_per_atom": 38}, "notes_on_the_results": {"notes": ["The magnetic order is undecided, since the lowest states are too close to rank with confidence. One of them has opposed spins and no net moment, and the values are for another. The spins lie 7.5 Å or more apart and hardly couple, so they would be paramagnetic at all but the lowest temperatures.", "This is the lowest state found from five collinear starts. With the full k-points, and relaxed only where that promised a gain, the best other state, in which the share of Np–Np pairs that are opposed is 2/3 at 7.48 Å and all at 7.60 Å, lies 0.1 meV per Np higher.", "The electrons with a U may settle in several states, and this is the lowest that a search found in this cell. A run that starts from free atoms' orbitals, with high parallel spins, ends instead in another insulating state. That lies 2 meV per atom above the lowest state that a search of the orbitals finds, with both on a starting guess that a learned potential had relaxed and DFT hadn't."]}}